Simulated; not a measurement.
{"formula": "NaYSi2O6", "space_group": "C2/c", "property": "electric field gradients and quadrupole couplings", "method": {"name": "r²SCAN", "program": "dft", "known_error": "In our tests on 74 crystals, 83 quadrupole couplings of various elements lay typically 10% from the measured ones, and within 25% four times in five, though small ones can be far off."}, "notes": ["The gradients are for atoms at rest. Vzz is the tensor's principal value of largest size. A coupling is the size of eQVzz/h, for the isotope's tabulated quadrupole moment Q (Stone, IAEA, INDC(NDS)-0833, 2021). A site's number counts its element's sites in the structure's order.", "The remaining notes are on the crystal's structure and ground state.", "The gap in r²SCAN is typically 20 to 30% too narrow, by our tests."], "caution": "Some of these results are doubtful; see the notes after them.", "structure": {"cell": {"a": 8.194, "b": 10.422, "c": 17.525, "beta": 100.31}, "sites": [["Na", "4e", 0, 0.1216, 0.25], ["Na", "8f", 0.182, 0.1897, 0.0836], ["Y", "4e", 0, 0.6078, 0.25], ["Y", "8f", 0.1908, 0.4507, 0.5713], ["Si", "8f", 0.0092, 0.172, 0.5998], ["Si", "8f", 0.1319, 0.3279, 0.3979], ["Si", "8f", 0.2336, 0.1191, 0.7436], ["O", "8f", 0.0017, 0.3228, 0.8785], ["O", "8f", 0.0235, 0.4011, 0.4517], ["O", "8f", 0.0608, 0.0886, 0.6807], ["O", "8f", 0.0913, 0.1794, 0.3833], ["O", "8f", 0.1255, 0.4037, 0.3146], ["O", "8f", 0.1551, 0.1176, 0.9527], ["O", "8f", 0.1727, 0.1577, 0.5556], ["O", "8f", 0.2159, 0.4964, 0.1969], ["O", "8f", 0.2286, 0.2603, 0.7779]], "relaxed_in": "r²SCAN", "starting_structure": "a calculated one from the Materials Project"}, "values": {"sites": {"Na1": {"Vzz_1e21_V_per_m2": -1.28, "asymmetry": 0.4, "Vzz_axis": "at 15° to its shortest bond (to O)", "isotope": "23Na", "quadrupole_coupling_size_MHz": 3.22, "highest_NQR_line_MHz": 1.65}, "Na2": {"Vzz_1e21_V_per_m2": 1.54, "asymmetry": 0.35, "Vzz_axis": "at 85° to its shortest bond (to O)", "isotope": "23Na", "quadrupole_coupling_size_MHz": 3.88, "highest_NQR_line_MHz": 1.98}, "Y1": {"Vzz_1e21_V_per_m2": -7.18, "asymmetry": 0.05}, "Y2": {"Vzz_1e21_V_per_m2": 6.11, "asymmetry": 0.9}, "Si1": {"Vzz_1e21_V_per_m2": -3.24, "asymmetry": 0.95}, "Si2": {"Vzz_1e21_V_per_m2": -3.55, "asymmetry": 0.99}, "Si3": {"Vzz_1e21_V_per_m2": 4.59, "asymmetry": 0.85}, "O1": {"Vzz_1e21_V_per_m2": 4.55, "asymmetry": 0.15, "isotope": "17O", "quadrupole_coupling_size_MHz": 2.82, "highest_NQR_line_MHz": 0.841}, "O2": {"Vzz_1e21_V_per_m2": 3.81, "asymmetry": 0.47, "isotope": "17O", "quadrupole_coupling_size_MHz": 2.36, "highest_NQR_line_MHz": 0.68}, "O3": {"Vzz_1e21_V_per_m2": 7.48, "asymmetry": 0.66, "isotope": "17O", "quadrupole_coupling_size_MHz": 4.63, "highest_NQR_line_MHz": 1.3}, "O4": {"Vzz_1e21_V_per_m2": 4.04, "asymmetry": 0.53, "isotope": "17O", "quadrupole_coupling_size_MHz": 2.5, "highest_NQR_line_MHz": 0.716}, "O5": {"Vzz_1e21_V_per_m2": -6.4, "asymmetry": 1.0, "isotope": "17O", "quadrupole_coupling_size_MHz": 3.96, "highest_NQR_line_MHz": 1.05}, "O6": {"Vzz_1e21_V_per_m2": 4.31, "asymmetry": 0.28, "isotope": "17O", "quadrupole_coupling_size_MHz": 2.67, "highest_NQR_line_MHz": 0.789}, "O7": {"Vzz_1e21_V_per_m2": 6.68, "asymmetry": 0.57, "isotope": "17O", "quadrupole_coupling_size_MHz": 4.13, "highest_NQR_line_MHz": 1.18}, "O8": {"Vzz_1e21_V_per_m2": 4.44, "asymmetry": 0.31, "isotope": "17O", "quadrupole_coupling_size_MHz": 2.75, "highest_NQR_line_MHz": 0.809}, "O9": {"Vzz_1e21_V_per_m2": 4.72, "asymmetry": 0.33, "isotope": "17O", "quadrupole_coupling_size_MHz": 2.92, "highest_NQR_line_MHz": 0.859}}}, "ground_state": {"method": "r²SCAN", "program": "dft", "energy_above_hull_meV_per_atom": 3, "magnetic_order": "none"}, "notes_on_the_results": {"notes": ["Where the asymmetry is near 1, Vzz's sign and axis say little."]}, "run_times": {"this_property": ["r²SCAN single point with electric field gradients (60 atoms, 60 k-points): 38 s on 16 vCPUs (Intel Xeon)."]}}